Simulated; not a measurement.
{"film": "amorphous In–Ga–Zn oxide (In:Ga:Zn = 2:1:3)", "defect": "an oxygen vacancy", "method": "Plane-wave PAW DFT in VASP 6.6.1, with the potentials In_d, Ga_d_GW, Zn, O and H, at 450 eV, in a periodic amorphous cell of about 72 metal atoms, made self-consistent at the one k-point (¼, ¼, ¼). Each run begins with a rough one in PBEsol, which in a charged cell gives a BRMIX warning, as it starts from neutral atoms. Every run is a single point at a structure that r²SCAN relaxed in our DFT code, in a cell that a learned potential had quenched. A defect's structure is a minimum from a search about one site. It needn't be the lowest there, nor its charge the stable one. The cell has one defect for about 100 O, and a uniform background cancels any charge. Its O are matched to the perfect film's by the least movement, which also names any vacant site, and a distance from the defect is from the nearest of that site and its H. The O K edge is the absorption of X-rays by one O's 1s electron, in the dipole approximation, as the mean of three polarisations. The cell is made self-consistent, without spin, with a whole 1s electron or half of one taken from that O and from the cell, in the meta-GGA r²SCAN or LAK. With that density held, the empty levels are found at four special k-points. A line's energy is its level, plus the cost in total energy of the whole hole in the same functional, plus one constant for each method, which puts crystalline ZnO's highest peak at 537.6 eV, the median of seven published spectra, which span 1.1 eV. Lines are Gaussians, 1 eV wide at half height, and there are no vibrations or excitations of a second electron. Everything is for 528 to 548 eV. The edge is where the cross-section first reaches 0.25 Mb, the mean energy is weighted by it, and a peak is a maximum that stands out by 3% of the highest. An initial-state shift is the depth of r²SCAN's 1s level with no hole, less the mean in the perfect cell. For that, the levels of the half of the atoms that lie furthest from the defect are aligned with the perfect cell's. The O is the hydroxyl's, or at a vacancy the one within 4 Å whose level the vacancy changes most, up or down. It's compared with the O at the same site of the perfect film. A film's spectrum would be the mean over all its O. In, Ga and Zn count as bonded to O within 2.65, 2.35 and 2.5 Å, and to H within 2.45, 2.2 and 2.25, and H to O within 1.3.", "film's_making": "The film is modelled by 7 cubic, periodic and stoichiometric cells of 162 atoms, with no surface and no hydrogen of their own. A learned potential cooled each from a melt, at 10 K/ps from 1,900 to 700 K, at no pressure. 3 more of this film's cells were dropped for beginning to crystallise. r²SCAN relaxed the cells to zero pressure, though a cube keeps a shear stress of about 1 GPa, and aged them: it put a vacancy (neutral, and +2) or a proton at each O, or a hydride beside each metal atom, relaxed, undid that and relaxed again, and kept any form that was over 0.04 eV lower with no O–O or metal–metal bond. A wider search can still find lower ones. A sputtered or ALD film isn't made so, and its structure may differ.", "known_errors": "At three sites in r²SCAN with a whole hole, a 3×3×3 mesh in place of the four k-points changed the cross-section by 1% on average, and moved the edge and peaks by at most 0.1 eV, though a faint peak can come or go. No larger cell was tried, and no second code has repeated a spectrum.", "lab_check": "Six measured peaks of crystalline β-Ga₂O₃, In₂O₃ and Mg(OH)₂ were compared with our nearest ones. On the scale that we had fixed beforehand, from the highest peaks of ZnO and MgO, r²SCAN's with a whole hole were 1.0 eV off on average, or 30% of the peaks' spacing, which misses our bar of 15%. That matched different peaks of MgO, so after seeing the spectra we set the scale here on ZnO alone. On it the miss is 0.5 eV (15%) with a whole hole in either functional, which is no fresh test. Half a hole does as well on the oxides, but gives no separate first peak in the hydroxide. The heights weren't checked, and we found no measured spectrum of a film like these or of a defect.", "series": "O K edges: oxygen vacancies in amorphous In–Ga–Zn oxide (In:Ga:Zn = 2:1:3)", "cell": {"name": "cell 2, site 155", "atoms_with_no_defect": "In24 Ga12 Zn36 O90", "side_Å": 12.63, "film's_density_g/cm³": 6.06}, "charge": "0", "metals_about_the_vacant_site_in_the_perfect_film": "InGaZn2", "atoms_within_4_Å_of_the_defect_or_described_below,_by_their_numbers_in_this_cell,_xyz_in_Å": "the vacant site: 0.00 0.00 0.00; O 146: -1.01 1.15 -0.76; Zn 60: -0.34 1.21 1.16; In 14: 1.27 -1.02 0.63; Ga 30: 0.55 0.83 -1.74; O 128: -0.84 -1.77 -1.33; Zn 64: -2.15 -0.44 -0.95; O 83: 2.29 0.25 -1.29; O 113: -1.11 -2.46 1.62; O 133: 0.96 2.50 1.79; O 82: 1.01 2.63 -1.67; O 78: -2.19 1.61 1.95; O 103: 1.34 -3.07 -0.05; O 136: 0.18 0.18 -3.41; O 151: 1.47 -0.83 3.00; Zn 70: -1.23 3.08 -1.23; O 84: -3.42 -0.80 0.42; In 13: -0.75 -3.47 -0.18; In 1: 2.92 2.29 -0.57; Zn 37: -0.01 -2.21 3.11; O 100: -2.44 -0.34 -2.95; O 99: 3.36 -1.57 1.05", "about_this_form": ["In r²SCAN this form's highest filled level lies over the conduction edge or within 0.3 eV of it, so in a larger cell the band may take its electrons.", "The film doesn't go back once this defect is undone, so its changes include a lasting rearrangement."], "O": "atom 151", "is": "the most changed O within 4 Å", "neighbours_(and_how_many_O_each_metal_has)": "Ga at 1.88 Å (5 O), Zn at 2.02 Å (5 O), In at 2.21 Å (6 O), In at 2.38 Å (4 O)", "from_the_defect_Å": 3.44, "in_the_perfect_film": "Ga at 1.88 Å (4 O), Zn at 2.07 Å (4 O), Zn at 2.10 Å (4 O), In at 2.17 Å (6 O)", "moved_from_there_Å": 0.92, "initial-state_shift_in_r²SCAN_eV": -0.2, "of_which_the_change_from_the_perfect_film_eV": -0.68, "absorption_in_the_perfect_film": {"cross-section_in_Mb_at_every_0.5_eV_from_528_eV": {"r²SCAN, whole hole": "0.00 0.00 0.00 0.00 0.00 0.00 0.01 0.05 0.14 0.30 0.50 0.78 1.09 1.15 1.10 1.14 1.03 0.82 0.77 0.84 0.81 0.67 0.62 0.61 0.56 0.52 0.46 0.42 0.39 0.35 0.33 0.29 0.29 0.33 0.36 0.36 0.36 0.36 0.35 0.35 0.32", "r²SCAN, half a hole": "0.00 0.00 0.00 0.00 0.00 0.01 0.04 0.10 0.20 0.30 0.42 0.61 0.82 1.06 1.25 1.27 1.09 0.97 1.04 1.11 1.01 0.90 0.86 0.78 0.75 0.71 0.63 0.56 0.50 0.46 0.40 0.36 0.39 0.42 0.41 0.42 0.43 0.42 0.41 0.37 0.34", "LAK, whole hole": "0.00 0.00 0.00 0.00 0.00 0.00 0.02 0.05 0.15 0.32 0.51 0.79 1.10 1.12 1.07 1.13 1.00 0.78 0.73 0.80 0.77 0.64 0.59 0.59 0.55 0.50 0.44 0.41 0.37 0.34 0.31 0.29 0.28 0.32 0.36 0.36 0.35 0.35 0.34 0.34 0.32"}, "peaks_in_eV_(and_Mb)": {"r²SCAN, whole hole": "534.3 (1.16), 535.5 (1.14), 537.6 (0.85), 545.1 (0.36)", "r²SCAN, half a hole": "535.3 (1.30), 537.5 (1.11), 545.8 (0.43)", "LAK, whole hole": "534.2 (1.15), 535.5 (1.13), 537.7 (0.81), 545.1 (0.36)"}, "edge_eV": {"r²SCAN, whole hole": 532.37, "r²SCAN, half a hole": 532.26, "LAK, whole hole": 532.32}, "mean_energy_eV": {"r²SCAN, whole hole": 538.47, "r²SCAN, half a hole": 538.78, "LAK, whole hole": 538.44}}, "absorption_with_the_defect": {"cross-section_in_Mb_at_every_0.5_eV_from_528_eV": {"r²SCAN, whole hole": "0.00 0.00 0.00 0.00 0.02 0.06 0.11 0.18 0.28 0.39 0.51 0.76 1.10 1.14 0.92 0.76 0.71 0.69 0.78 0.93 0.92 0.75 0.61 0.56 0.54 0.52 0.46 0.43 0.39 0.32 0.29 0.29 0.32 0.33 0.33 0.34 0.36 0.38 0.36 0.34 0.34", "r²SCAN, half a hole": "0.00 0.00 0.00 0.03 0.08 0.12 0.15 0.21 0.29 0.36 0.48 0.77 1.08 1.12 0.95 0.86 0.81 0.83 0.99 1.14 1.12 0.92 0.77 0.73 0.74 0.69 0.63 0.55 0.45 0.39 0.37 0.38 0.38 0.39 0.39 0.41 0.43 0.41 0.39 0.38 0.38", "LAK, whole hole": "0.00 0.00 0.00 0.00 0.02 0.06 0.11 0.19 0.28 0.38 0.50 0.77 1.10 1.09 0.87 0.73 0.67 0.66 0.76 0.90 0.89 0.72 0.58 0.53 0.52 0.50 0.45 0.42 0.38 0.31 0.28 0.30 0.32 0.32 0.32 0.33 0.36 0.37 0.35 0.33 0.33"}, "peaks_in_eV_(and_Mb)": {"r²SCAN, whole hole": "534.3 (1.17), 537.7 (0.95), 546.5 (0.38)", "r²SCAN, half a hole": "534.3 (1.14), 537.7 (1.16), 546.0 (0.43)", "LAK, whole hole": "534.2 (1.14), 537.7 (0.92), 546.4 (0.37)"}, "edge_eV": {"r²SCAN, whole hole": 531.87, "r²SCAN, half a hole": 531.75, "LAK, whole hole": 531.84}, "mean_energy_eV": {"r²SCAN, whole hole": 538.41, "r²SCAN, half a hole": 538.56, "LAK, whole hole": 538.39}}, "change_from_the_perfect_film_eV": {"edge": {"r²SCAN, whole hole": -0.49, "r²SCAN, half a hole": -0.51, "LAK, whole hole": -0.48}, "mean energy": {"r²SCAN, whole hole": -0.07, "r²SCAN, half a hole": -0.21, "LAK, whole hole": -0.05}}, "run_times": ["r²SCAN ground state, with core levels and field gradients, in VASP, 2 runs (161 to 162 atoms): 826 to 1,687 s each on 16 vCPUs (AMD EPYC, Intel Xeon).", "r²SCAN single point with a core hole, and its absorption at that density, in VASP, 2 runs (161 to 162 atoms): 2,579 to 2,694 s each on 16 vCPUs (AMD EPYC).", "r²SCAN single point with half a core hole, and its absorption at that density, in VASP, 2 runs (161 to 162 atoms): 1,253 to 2,631 s each on 16 vCPUs (AMD EPYC).", "LAK single point with a core hole, and its absorption at that density, in VASP, 2 runs (161 to 162 atoms): 1,996 to 2,060 s each on 16 vCPUs (Intel Xeon).", "LAK ground state, with core levels and field gradients, in VASP, 2 runs (161 to 162 atoms): 448 to 832 s each on 16 vCPUs (AMD EPYC)."]}